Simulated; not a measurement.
{"formula": "BaSn2As2", "space_group": "R-3m", "property": "electric field gradients and quadrupole couplings", "method": {"name": "r²SCAN+rVV10", "program": "dft", "known_error": "In our tests on 74 crystals, 83 quadrupole couplings of various elements lay typically 10% from the measured ones, and within 25% four times in five, though small ones can be far off."}, "notes": ["The gradients are for atoms at rest. Vzz is the tensor's principal value of largest size. A coupling is the size of eQVzz/h, for the isotope's tabulated quadrupole moment Q (Stone, IAEA, INDC(NDS)-0833, 2021).", "Spin–orbit coupling is left out, which can move the gradients at and beside Sn. In our tests it moved some heavy elements' by next to nothing, and Bi's in Bi₂Se₃ by over half.", "The remaining notes are on the crystal's structure and ground state.", "The ground state's two gaps alone don't show whether spin–orbit coupling has inverted the bands."], "caution": "Some of these results are doubtful; see the notes after them.", "values": {"sites": {"Ba": {"Vzz_1e21_V_per_m2": -2.82, "asymmetry": 0.0, "isotope": "137Ba", "quadrupole_coupling_size_MHz": 16.1, "highest_NQR_line_MHz": 8.06}, "Sn": {"Vzz_1e21_V_per_m2": -6.97, "asymmetry": 0.0}, "As": {"Vzz_1e21_V_per_m2": -7.79, "asymmetry": 0.0, "Vzz_axis": "along c", "isotope": "75As", "quadrupole_coupling_size_MHz": 58.6, "highest_NQR_line_MHz": 29.3}}}, "structure": {"cell": {"a": 4.289, "c": 27.506}, "sites": [["Ba", "3a", 0, 0, 0], ["Sn", "6c", 0, 0, 0.2076], ["As", "6c", 0, 0, 0.4109]], "relaxed_in": "r²SCAN+rVV10", "starting_structure": "a calculated one from the Alexandria database"}, "ground_state": {"method": "r²SCAN+rVV10", "program": "dft", "energy_above_hull_meV_per_atom": 0, "magnetic_order": "none"}, "notes_on_the_results": {"notes": ["By Löwdin's projections, As's p orbital along the axis of Vzz holds 1.33 electrons, and the two across it 1.21 each on average. These counts move charge from anions to cations, so they compare only between sites with like neighbours, and to about 0.03 electron. In our tests an imbalance of under 0.2 electron followed the gradient poorly.", "At Ba and Sn, a coarser mesh of k-points may change the gradient by up to a quarter, or by 0.04 × 10²¹ V/m² where it is small.", "The remaining notes are on the crystal's structure and ground state.", "Learned potentials relaxed some other structures of this formula and put them higher, and DFT didn't calculate them, so one may still be lower.", "The ground state's bands, in r²SCAN+rVV10, touch or overlap only slightly, and that functional can close a real gap."]}, "run_times": {"this_property": ["r²SCAN+rVV10 single point with electric field gradients (5 atoms, 3,200 k-points): 14 s on 16 vCPUs (AMD EPYC).", "r²SCAN+rVV10 single point with electric field gradients (5 atoms, 1,350 k-points): 28 s on 4 vCPUs (AMD EPYC).", "r²SCAN+rVV10 single point (5 atoms, 722 k-points): 20 s on 4 vCPUs (AMD EPYC).", "Together these used 6.9 vCPU-minutes."]}}